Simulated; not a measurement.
{"material": "amorphous Ta₀.₈Y₀.₂O₁.₄N₀.₆ on GaN", "family": "amorphous insulators on GaN and silicon carbide", "design": {"channel": "GaN", "host": "Ta", "guest": "Y", "share": 0.2, "nitrogen": 0.3}, "what": "one cell of amorphous Ta₀.₈Y₀.₂O₁.₄N₀.₆", "formula": "Ta28Y7N21O49", "method": "Quenched from the melt with the learned potential PET-MAD, which also gave the vibrations, and relaxed with its cell in r²SCAN (our DFT code). The gap with vibrations is from one snapshot, so its difference from the gap at rest is noisy. A gap is at Γ. It passes over one filled level for every 20 anions, and up to as many empty ones that are spread over fewer than ten atoms. The optical permittivity is from r²SCAN in VASP.", "check_against_measurements": {"summary": "Barriers for holes were compared with 18 photoemission values from three groups, mostly of simple oxides on GaN. A change of insulator within one group's values was 0.63 eV off, against 1.03 eV for predicting no change, but among the metal oxides alone it was hardly better than predicting no change. Barriers for electrons failed the same check (1.6 eV off, no better than no change), and oxynitrides, the interface's own dipole and the other properties are unchecked.", "properties": {"barrier for holes": {"bar": "missed, with an error in a change of 0.63 eV, where 0.5 was allowed and predicting no change gives 1.03", "least_change_taken_as_resolved": "0.65 eV"}}, "failed": {"barrier for electrons": "an error in a change of 1.63 eV, against a bar of 0.50 and 1.60 for predicting no change"}}, "known_limit": "Against 12 measured cases on GaN and SiC, ten of this method's conduction edges were within about 0.8 eV, as often high as low. MgO's was about 3 eV too low, and that of an oxide of Al and Ti 1.5 eV too high. So a change in the barrier for electrons between insulators was no better than predicting none.", "caveats": ["By our own rule, a cell is partly crystallised if its cations' strongest Bragg peak is over half a perfect crystal's. Glassy ones have 0.15 to 0.4 of it, and some lie between.", "The hybrid's gaps of these glasses can miss those of real films by about 2 eV either way. Silica's is 9.9 eV against a measured 8.9 (Afanas'ev and Stesmans, 2000), and MgO's barriers on GaN are 2.3 eV for holes and 0.1 for electrons, against a measured 1.2 and 2.8 (Supardan and colleagues, 2019)."], "quench_ps": 13.8, "partly_crystallised": false, "density_g_cm3": 7.571, "optical_permittivity_zz": 5.131, "gap_ev": {"r2scan": 2.972, "hse06": 3.776, "dielectric_dependent_pbe0": 4.101, "dielectric_dependent_pbe0_with_vibrations": 3.921}, "cations": {"Ta": {"anions_around": 5.464, "median_bond_angstrom": 1.99}, "Y": {"anions_around": 7.0, "median_bond_angstrom": 2.364}}, "largest_force_left_ev_angstrom": 0.045, "structure_from_learned_potential": {"lattice_angstrom": [[11.414, 0.0, 0.0], [0.0, 11.414, 0.0], [0.0, 0.0, 11.414]], "sites_fractional": [["O", 0.4811, 0.3394, 0.76], ["O", 0.177, 0.5112, 0.2257], ["O", 0.883, 0.7456, 0.1688], ["O", 0.1048, 0.2906, 0.3022], ["N", 0.7705, 0.0763, 0.8375], ["N", 0.4822, 0.5497, 0.9358], ["O", 0.9264, 0.2491, 0.9143], ["Y", 0.0115, 0.8502, 0.2815], ["Ta", 0.7309, 0.7977, 0.155], ["O", 0.8136, 0.5429, 0.7699], ["Ta", 0.2084, 0.3535, 0.1957], ["O", 0.5151, 0.0306, 0.1169], ["N", 0.2348, 0.9363, 0.2355], ["Y", 0.667, 0.1037, 0.2169], ["Y", 0.8988, 0.0799, 0.0162], ["O", 0.62, 0.2163, 0.625], ["Ta", 0.6316, 0.1627, 0.8079], ["O", 0.1861, 0.1, 0.4433], ["N", 0.6054, 0.7964, 0.5411], ["O", 0.1114, 0.7964, 0.472], ["Ta", 0.8447, 0.3917, 0.8718], ["Ta", 0.1564, 0.1145, 0.6205], ["Ta", 0.2838, 0.7862, 0.1692], ["O", 0.1931, 0.9573, 0.6281], ["N", 0.9819, 0.4753, 0.4883], ["N", 0.3555, 0.3864, 0.2963], ["Ta", 0.0832, 0.6125, 0.4612], ["O", 0.9922, 0.6737, 0.9627], ["O", 0.55, 0.1852, 0.9502], ["N", 0.8415, 0.4647, 0.0195], ["Ta", 0.4607, 0.1283, 0.5734], ["O", 0.5786, 0.5513, 0.6851], ["O", 0.9864, 0.0453, 0.3002], ["N", 0.3338, 0.0763, 0.9833], ["Y", 0.6488, 0.6429, 0.8473], ["N", 0.7278, 0.816, 0.7897], ["Ta", 0.5264, 0.5794, 0.0965], ["N", 0.002, 0.401, 0.7756], ["O", 0.5404, 0.912, 0.8872], ["Ta", 0.3499, 0.5592, 0.3193], ["N", 0.79, 0.3856, 0.5846], ["N", 0.9996, 0.1454, 0.5641], ["O", 0.8828, 0.2539, 0.3958], ["Y", 0.9984, 0.5717, 0.1341], ["Ta", 0.6318, 0.3966, 0.6513], ["Ta", 0.097, 0.2861, 0.8916], ["Ta", 0.5182, 0.3496, 0.3474], ["N", 0.5241, 0.5554, 0.2916], ["O", 0.4392, 0.8027, 0.1009], ["N", 0.788, 0.218, 0.12], ["Y", 0.2726, 0.9093, 0.4367], ["O", 0.2505, 0.8803, 0.0093], ["Ta", 0.6052, 0.6656, 0.4086], ["Ta", 0.4297, 0.1986, 0.0679], ["O", 0.713, 0.0555, 0.397], ["O", 0.3569, 0.609, 0.1516], ["O", 0.8741, 0.8529, 0.4185], ["O", 0.4985, 0.2035, 0.4249], ["N", 0.5279, 0.0456, 0.7113], ["O", 0.4967, 0.7498, 0.7484], ["O", 0.5435, 0.4035, 0.5061], ["O", 0.2322, 0.5523, 0.4509], ["Ta", 0.4387, 0.9387, 0.0028], ["Ta", 0.3895, 0.4299, 0.8562], ["O", 0.3138, 0.7402, 0.3292], ["O", 0.2888, 0.7539, 0.6143], ["O", 0.3384, 0.5397, 0.7313], ["O", 0.9747, 0.8835, 0.6704], ["O", 0.885, 0.4504, 0.2496], ["O", 0.6115, 0.4359, 0.106], ["Ta", 0.4132, 0.652, 0.6431], ["Y", 0.7997, 0.1712, 0.5469], ["N", 0.0388, 0.6407, 0.6375], ["O", 0.7587, 0.9568, 0.115], ["O", 0.5229, 0.2391, 0.2039], ["O", 0.1464, 0.7955, 0.8192], ["O", 0.1299, 0.1668, 0.7792], ["O", 0.0932, 0.1451, 0.0102], ["Ta", 0.9383, 0.5005, 0.66], ["O", 0.1186, 0.3675, 0.0507], ["N", 0.6506, 0.6875, 0.0553], ["Ta", 0.8396, 0.9323, 0.7628], ["N", 0.6569, 0.7982, 0.3072], ["Ta", 0.5974, 0.8853, 0.6952], ["O", 0.0195, 0.6537, 0.3184], ["O", 0.9467, 0.9124, 0.901], ["O", 0.046, 0.9436, 0.0908], ["O", 0.3763, 0.3462, 0.018], ["O", 0.1308, 0.7315, 0.124], ["Ta", 0.1118, 0.7958, 0.6555], ["Ta", 0.7281, 0.9, 0.4566], ["Ta", 0.8286, 0.4377, 0.4171], ["Ta", 0.0313, 0.1666, 0.3924], ["O", 0.2319, 0.3706, 0.8478], ["Ta", 0.0694, 0.8113, 0.9664], ["O", 0.2746, 0.1836, 0.1668], ["O", 0.4445, 0.617, 0.4826], ["N", 0.7411, 0.58, 0.434], ["O", 0.6893, 0.3568, 0.3184], ["O", 0.4308, 0.9899, 0.4987], ["Ta", 0.2, 0.0403, 0.0903], ["O", 0.3144, 0.188, 0.6174], ["Ta", 0.7654, 0.3774, 0.1471], ["N", 0.7477, 0.9717, 0.6159], ["N", 0.7015, 0.3264, 0.8095]]}, "structure_after_r2scan": {"lattice_angstrom": [[11.472, 0.082, -0.124], [0.082, 11.365, -0.098], [-0.124, -0.098, 11.387]], "sites_fractional": [["O", 0.4811, 0.3336, 0.7597], ["O", 0.1764, 0.5099, 0.237], ["O", 0.8815, 0.7425, 0.1661], ["O", 0.1024, 0.287, 0.3049], ["N", 0.7745, 0.0781, 0.8377], ["N", 0.4745, 0.5543, 0.9339], ["O", 0.9308, 0.2542, 0.9128], ["Y", 0.0101, 0.8465, 0.2834], ["Ta", 0.7315, 0.7999, 0.1514], ["O", 0.8141, 0.5461, 0.772], ["Ta", 0.2064, 0.3502, 0.2044], ["O", 0.5202, 0.0212, 0.1165], ["N", 0.2406, 0.9401, 0.2356], ["Y", 0.673, 0.1045, 0.2138], ["Y", 0.902, 0.0836, 0.0153], ["O", 0.6233, 0.2156, 0.6245], ["Ta", 0.6342, 0.1655, 0.8098], ["O", 0.1834, 0.0977, 0.4451], ["N", 0.6077, 0.7981, 0.5352], ["O", 0.1106, 0.7956, 0.4724], ["Ta", 0.845, 0.3971, 0.8722], ["Ta", 0.1598, 0.1183, 0.6244], ["Ta", 0.2824, 0.7832, 0.1689], ["O", 0.1929, 0.9594, 0.6322], ["N", 0.9833, 0.475, 0.4914], ["N", 0.3573, 0.3855, 0.2975], ["Ta", 0.0838, 0.6112, 0.4625], ["O", 0.9958, 0.669, 0.9633], ["O", 0.5543, 0.1755, 0.9517], ["N", 0.8409, 0.4681, 0.0215], ["Ta", 0.4619, 0.1312, 0.5737], ["O", 0.5747, 0.5478, 0.6873], ["O", 0.9814, 0.0422, 0.3026], ["N", 0.3348, 0.0674, 0.9834], ["Y", 0.6457, 0.6476, 0.8473], ["N", 0.7256, 0.816, 0.7842], ["Ta", 0.5206, 0.5889, 0.0949], ["N", 0.0037, 0.4045, 0.7787], ["O", 0.5364, 0.9036, 0.8843], ["Ta", 0.348, 0.561, 0.3204], ["N", 0.7894, 0.3876, 0.5846], ["N", 0.0026, 0.1497, 0.5667], ["O", 0.8803, 0.2532, 0.3968], ["Y", 0.9973, 0.5687, 0.1358], ["Ta", 0.6337, 0.3952, 0.6514], ["Ta", 0.0986, 0.2912, 0.8945], ["Ta", 0.5189, 0.344, 0.3472], ["N", 0.5194, 0.5609, 0.2875], ["O", 0.4377, 0.7895, 0.0986], ["N", 0.7863, 0.2221, 0.1144], ["Y", 0.271, 0.9101, 0.4406], ["O", 0.2477, 0.8745, 0.0118], ["Ta", 0.6066, 0.6695, 0.4045], ["Ta", 0.4314, 0.1939, 0.0641], ["O", 0.7164, 0.0569, 0.3949], ["O", 0.3475, 0.6065, 0.1509], ["O", 0.8749, 0.8512, 0.419], ["O", 0.5007, 0.1983, 0.4229], ["N", 0.5312, 0.0498, 0.7136], ["O", 0.4967, 0.7506, 0.7375], ["O", 0.5422, 0.4012, 0.5055], ["O", 0.2355, 0.5535, 0.4567], ["Ta", 0.4404, 0.9295, 0.0033], ["Ta", 0.3876, 0.4293, 0.8513], ["O", 0.3084, 0.7412, 0.3307], ["O", 0.2848, 0.7536, 0.6176], ["O", 0.3368, 0.5333, 0.7218], ["O", 0.9753, 0.8899, 0.672], ["O", 0.8835, 0.4488, 0.2507], ["O", 0.6089, 0.4446, 0.1036], ["Ta", 0.4092, 0.6478, 0.639], ["Y", 0.8024, 0.1708, 0.549], ["N", 0.0397, 0.6433, 0.6377], ["O", 0.7643, 0.9583, 0.1138], ["O", 0.5245, 0.2361, 0.2013], ["O", 0.1435, 0.795, 0.8221], ["O", 0.1378, 0.17, 0.7836], ["O", 0.0951, 0.1456, 0.0112], ["Ta", 0.9396, 0.5047, 0.6626], ["O", 0.1203, 0.3698, 0.0563], ["N", 0.6483, 0.6906, 0.0512], ["Ta", 0.8372, 0.9319, 0.7618], ["N", 0.6592, 0.7996, 0.303], ["Ta", 0.5957, 0.8866, 0.6914], ["O", 0.0148, 0.6507, 0.3207], ["O", 0.9424, 0.9075, 0.9025], ["O", 0.0474, 0.9443, 0.0917], ["O", 0.386, 0.3386, 0.0052], ["O", 0.1272, 0.7328, 0.1312], ["Ta", 0.1114, 0.7991, 0.6579], ["Ta", 0.7297, 0.9011, 0.4534], ["Ta", 0.8306, 0.4365, 0.4175], ["Ta", 0.0294, 0.1652, 0.3941], ["O", 0.2275, 0.3819, 0.8516], ["Ta", 0.0672, 0.8093, 0.9688], ["O", 0.2788, 0.1872, 0.1627], ["O", 0.4462, 0.621, 0.479], ["N", 0.7415, 0.5799, 0.4307], ["O", 0.6869, 0.3577, 0.3159], ["O", 0.4311, 0.9885, 0.5046], ["Ta", 0.202, 0.0383, 0.0913], ["O", 0.3157, 0.1916, 0.6154], ["Ta", 0.7613, 0.3815, 0.146], ["N", 0.7469, 0.9724, 0.6139], ["N", 0.7021, 0.329, 0.8115]]}, "run_times": ["r²SCAN and HSE06 on the channel's crystal in our DFT code (4 atoms): 11 s on 16 vCPUs (Intel Xeon).", "melt, quench and vibrations of the glass with PET-MAD, 6 runs (105 atoms): 1,091 to 4,644 s each on 4 vCPUs (AMD EPYC, Intel Xeon).", "r²SCAN relaxation of the glass in our DFT code, 6 runs (105 atoms): 288 to 710 s each on 16 vCPUs (Intel Xeon).", "levels of the glass in our DFT code, once with HSE06 and twice with dielectric-dependent PBE0, 6 runs (105 atoms): 411 to 767 s each on 16 vCPUs (Intel Xeon).", "melt and quench of the insulator on the channel with PET-MAD, 10 runs (281 atoms): 722 to 2,167 s each on 16 vCPUs (AMD EPYC, Intel Xeon).", "r²SCAN relaxation of the stack in our DFT code, 10 runs (371 atoms): 371 to 857 s each on 16 vCPUs (Intel Xeon)."]}